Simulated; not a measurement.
{"formula": "Fe5Ni4Cu", "space_group": "P-1", "property": "Bader charges", "method": {"name": "r²SCAN, with Bader's analysis of the density", "program": "our DFT code", "known_error": "In our tests on over 100 crystals, our DFT code's and VASP's mean charges of an element differed by 0.01 e in the median, and by about 0.3 e at most, in perchlorates, where our DFT code's match a calculation with all the electrons."}, "notes": ["Sites are numbered by element in the order of the structure's list, and are given only where an element's atoms differ by 0.05 e or more.", "A Bader charge is not an oxidation state: in a salt it's usually smaller, and in an alloy it also counts how the atoms share the space.", "Our own script averages the atoms' charges, and gives any maximum of the density on a bond between two like atoms of a non-metal or metalloid to those atoms.", "Electrons between the atoms, as in an electride, count as an atom's unless the density has a maximum there.", "The remaining notes are on the crystal's structure and ground state.", "r²SCAN puts the magnetic metals Cr, Fe and Co too low in energy beside many of their compounds, so one that has been made can seem unstable, most of all where that element is among its competing phases.", "r²SCAN can give a metal moments that are too large, or that the real one lacks, and can choose the wrong order."], "structure": {"cell": {"a": 4.307, "b": 5.054, "c": 5.684, "alpha": 75.97, "beta": 75.12, "gamma": 75.05}, "sites": [["Fe", "1a", 0, 0, 0], ["Fe", "2i", 0.1987, 0.3103, 0.6023], ["Fe", "2i", 0.3962, 0.1021, 0.2037], ["Ni", "2i", 0.2, 0.8054, 0.5956], ["Ni", "2i", 0.4047, 0.5975, 0.1982], ["Cu", "1c", 0, 0.5, 0]], "relaxed_in": "r²SCAN", "starting_structure": "a calculated one from the Alexandria database"}, "values": {"mean_charges_e": {"Fe": 0.28, "Ni": -0.32, "Cu": -0.16}, "charges_of_unlike_sites_e": {"Fe1": 0.18, "Fe2": 0.32, "Fe3": 0.3}, "mean_basin_volumes_Å3": {"Fe": 11.0, "Ni": 11.8, "Cu": 11.3}}, "ground_state": {"method": "r²SCAN", "program": "our DFT code", "energy_above_hull_meV_per_atom": 68, "magnetic_order": "ferromagnetic"}, "run_times": {"this_property": ["Our DFT code, r²SCAN single point with Bader charges (10 atoms, 800 k-points, spin-polarised): 3.2 min on 16 vCPUs (Intel Xeon)."]}}